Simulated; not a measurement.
{"formula": "CaF2", "space_group": "Fm-3m", "property": "the optical frequencies, with the atoms that move in each", "method": {"name": "lattice dynamics at Γ, starting from the crystal as relaxed in r²SCAN-L", "program": "VASP 6.6.1", "run_in": "r²SCAN-L", "as_run": ["VASP calculated the vibrations at Γ from displacements in r²SCAN-L, for the relaxed crystal."], "in_general": "The harmonic frequencies at the zone centre of the primitive cell are calculated in the ground state's own method and magnetic order, for a metal or an insulator. They leave out the longitudinal shift, anharmonicity and the rest of the zone, so they can't show that a crystal is stable. Against 15 or more crystals' measurements, r²SCAN's and HSE06's highest frequency was typically 2 or 3% off, more if soft. Our DFT code gives the force constants, or VASP the forces on displaced atoms, from which our own scripts take them. The scripts impose the crystal's symmetry and the acoustic sum rule, and find the modes."}, "notes": ["VASP calculated the vibrations at Γ from displacements in r²SCAN-L, for the relaxed crystal."], "structure": {"cell": {"a": 5.435}, "sites": [["Ca", "4a", 0, 0, 0], ["F", "8c", 0.25, 0.25, 0.25]], "relaxed_in": "r²SCAN-L", "starting_structure": "a measured one from the Crystallography Open Database"}, "values": {"lowest_optical_vibration_at_Γ_in_cm⁻¹": 259, "highest_vibration_at_Γ_without_the_longitudinal_shift_in_cm⁻¹": 326}, "notes_on_the_results": {"notes": ["Optical vibrations at Γ in cm⁻¹, each with the element that has the largest share of its kinetic energy: 259 (×3, 51% F), 326 (×3, 100% F). In a polar crystal these are the transverse frequencies.", "Each element's frequency in cm⁻¹, if one of its atoms moved in every primitive cell, all in step, with the other atoms held, as a root mean square over sites and directions: Ca 181 and F 265. That leaves out the forces between an atom and its own copies, the nearest 3.8 Å away, so an atom that moved alone could be far faster. The root mean square of all the frequencies at Γ, with the three acoustic ones as zero, is 240 cm⁻¹."]}, "run_times": {"this_calculation": ["VASP, r²SCAN-L forces in one displaced cell for Γ phonons, 2 runs (3 atoms, 6×6×6 k-mesh): 24 to 57 s each on 16 vCPUs."]}}